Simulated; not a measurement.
{"formula": "SrSb2O6", "space_group": "P6_3/mcm", "property": "spin–orbit splittings at the band edges", "method": {"name": "r²SCAN with spin–orbit coupling", "program": "dft", "known_error": "In our tests on 11 semiconductors with no atom heavier than tellurium, r²SCAN's split-off energies were typically 5% under the measured ones (in Carrier and Wei, arXiv:cond-mat/0403409), while its gaps are usually too narrow, and its spin splittings have had only one test against measurement (Sakano et al., arXiv:1205.3005)."}, "notes": ["The bands, and so the gap, were made self-consistent with spin–orbit coupling, with no atom moved.", "The crystal has an inversion, which with time reversal keeps every level twofold, so no band's spins are split.", "The remaining notes are on the crystal's structure and ground state.", "The gap in r²SCAN is typically 20 to 30% too narrow, by our tests."], "values": {"r²SCAN_gap_without_the_coupling_eV": 3.62, "r²SCAN_gap_with_the_coupling_eV": 3.62, "valence_top_at": "K", "conduction_bottom_at": "Γ", "valence_spin_splitting_meV": 0, "valence_spin_splitting_coefficient_α_eV_Å": 0, "conduction_spin_splitting_meV": 0, "conduction_spin_splitting_coefficient_α_eV_Å": 0}, "measured": ["Measured on Sr(SbO3)2 (P-31m): band gap 5.0 eV (powder, optical)."], "structure": {"cell": {"a": 5.279, "c": 10.892}, "sites": [["Sr", "2a", 0, 0, 0.25], ["Sb", "4d", "1/3", "2/3", 0], ["O", "12k", 0.3763, 0, 0.1016]], "relaxed_in": "r²SCAN", "starting_structure": "a guess, made by putting other elements into another crystal's structure, and relaxing or resizing it with learned potentials"}, "ground_state": {"method": "r²SCAN", "program": "dft", "energy_above_hull_meV_per_atom": 0, "magnetic_order": "none"}, "notes_on_the_results": {"notes": ["Without the coupling, neither edge is a threefold level that lies clear of the other bands, so no split-off energy is given."]}, "run_times": {"this_property": ["r²SCAN+SOC single point with band energies (18 atoms, 75 k-points, with a search for the band edges over many further k-points): 10 s on 16 vCPUs (AMD EPYC)."]}}